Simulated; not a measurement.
{"formula": "RbBeInCl4", "space_group": "P2_1/m", "property": "band gap", "method": {"name": "HSE06, without phonons or spin–orbit coupling, but for the values that name the coupling", "program": "dft"}, "notes": ["HSE06's band edges were sought on its k-mesh, at points where the ground state's bands lie at or near their edges, and where its own levels pointed to a narrower gap. So a place that symmetry doesn't fix is usually taken from those bands, and is only rough.", "Coordinates of k are in the reciprocal axes of the conventional cell."], "structure": {"cell": {"a": 6.557, "b": 6.725, "c": 8.986, "beta": 108.33}, "sites": [["Rb", "2e", 0.2124, 0.25, 0.0271], ["Be", "2e", 0.8295, 0.25, 0.2344], ["In", "2e", 0.3042, 0.25, 0.5766], ["Cl", "2e", 0.6076, 0.25, 0.3466], ["Cl", "2e", 0.6927, 0.25, -0.0033], ["Cl", "4f", -0.0256, 0.5091, 0.7027]], "relaxed_in": "r²SCAN+rVV10", "starting_structure": "a calculated one from the Alexandria database"}, "values": {"band_gap_eV": 4.7, "gap_type": "indirect", "valence_top_at": "zone-boundary point k = (0, 0.5, 0.5)", "conduction_bottom_at": "zone-boundary point k = (0, 0, 0.5)", "least_direct_gap_eV": 4.9, "least_direct_gap_at": "near k = (0, 0.39, 0.5)", "band_gap_with_spin_orbit_eV": 4.67}, "ground_state": {"method": "r²SCAN+rVV10", "program": "dft", "energy_above_hull_meV_per_atom": 8, "band_gap_eV": 4.14, "magnetic_order": "none"}, "notes_on_the_results": {"notes": ["The gap with spin–orbit coupling is HSE06's, less the 0.03 eV that the coupling takes from the gap in r²SCAN on this structure."], "on_the_method": {"known_error": "In our tests on ten ionic halides to which it gave 4 to 6 eV, HSE06 was 1.1 to 2.6 eV narrower than the measured band gap."}}, "run_times": {"this_property": ["HSE06 single point with band energies (14 atoms, 18 k-points, bands at 9 k-points): 11 s on 16 vCPUs (AMD EPYC).", "r²SCAN single point, 2 runs (14 atoms): 11 s (24 k-points) and 21 s (96 k-points) on 4 vCPUs (AMD EPYC).", "r²SCAN single point with band energies, 2 runs (14 atoms, 24 k-points): 4 s (bands at 45 k-points) and 14 s (bands at 86 k-points) on 16 vCPUs.", "r²SCAN single point with band energies (14 atoms, 24 k-points, bands at 27 k-points): 22 s on 4 vCPUs (Intel Xeon).", "r²SCAN+SOC single point with band energies (14 atoms, 24 k-points, with a search for the band edges over many further k-points): 16 s on 16 vCPUs (Intel Xeon).", "Together these used 16 vCPU-minutes.", "Of these, the runs added for a study of the band edges with spin–orbit coupling (methods run: r²SCAN, r²SCAN+SOC) used 13 vCPU-minutes.", "A calculation may also rest on runs that weren't added for it."]}}